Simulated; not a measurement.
{"formula": "MgZrN2", "space_group": "I4_1/amd", "property": "point defect", "of": {"defect": "interstitial Zr"}, "method": {"name": "r²SCAN supercell at one k-point, searched from several starting structures in PBEsol, corrected for its size, and set against HSE06's band edges", "program": "VASP 6.6.1, with our DFT code for the band edges and the permittivity, and pydefect 0.10.1 for the correction", "known_error": "This sort of defect wasn't checked systematically, but donors' levels deeper than 0.1 eV were 0.4 eV from measured ones on average, and anion vacancies' 0.6 eV; formation energies were 0.5 eV off for Schottky and Frenkel pairs, nearly all in halides, and a like calculation of neutral oxygen vacancies was 0.8 eV off."}, "notes": ["Charges from +4 to +2 were calculated, in a supercell of 80 atoms whose images lie 10.0 Å apart. There, at one mean-value k-point, away from Γ, VASP relaxed four defect structures with PBEsol, and then, with r²SCAN, the best at each charge that the defect held. A relaxation stops, often at its first step in the second functional, once it is predicted to gain under 4 meV more in the first or 8 meV in the second, and that gain is counted. One that runs out of steps may have up to 50 meV left. The size correction (after Kumagai and Oba) uses a static permittivity of 42 to 56 by axis.", "N₂ is taken as no richer than at 1000 K and 1 bar, and all else is at 0 K."], "caution": "Some of these results are doubtful; see the notes after them.", "values": {"host_band_gap_eV": 1.6, "stable_charges": [4, 3, 2, 1, 0], "further_charges_may_be_stable": true, "transition_levels": [{"charges": "+4/+3", "above_valence_band_eV": 1.57, "below_conduction_band_eV": 0.02, "kind": "shallow donor"}, {"charges": "+3/+2", "above_valence_band_eV": 1.58, "below_conduction_band_eV": 0.01, "kind": "shallow donor"}, {"charges": "+2/+1", "above_valence_band_eV": 1.59, "below_conduction_band_eV": 0.01, "kind": "shallow donor"}, {"charges": "+1/0", "above_valence_band_eV": 1.59, "below_conduction_band_eV": 0.0, "kind": "shallow donor"}], "formation_energy_with_fermi_level_at_valence_band_top_eV": {"+4": 2.25, "+3": 3.82, "+2": 5.41, "+1": 7.0, "0": 8.59}, "formation_energy_with_fermi_level_in_mid_gap_eV": 5.45, "growth_for_these_energies": {"favours_the_defect": "most", "chemical_potentials_from_elements_at_0_K_eV": {"Zr": -1.63}, "in_equilibrium_with": ["elemental Mg", "solid MgZr₃N₄ from our own calculations"]}, "opposite_growth": {"chemical_potentials_from_elements_at_0_K_eV": {"Zr": -3.53}, "in_equilibrium_with": ["N₂ gas at 1000 K and 1 bar", "solid Mg₃N₂ from the Materials Project"], "adds_to_formation_energy_eV": 1.9}}, "structure": {"origin_choice": 2, "cell": {"a": 4.457, "c": 9.209}, "sites": [["Mg", "4a", 0, 0.75, 0.125], ["Zr", "4b", 0, 0.25, 0.375], ["N", "8e", 0, 0.25, 0.1347]], "relaxed_in": "r²SCAN", "starting_structure": "a calculated one from the Materials Project"}, "ground_state": {"method": "r²SCAN", "program": "our DFT code", "energy_above_hull_meV_per_atom": 0, "magnetic_order": "none"}, "notes_on_the_results": {"notes": ["Aligned by the mean electrostatic potential, HSE06's valence-band top lies 0.53 eV below r²SCAN's, and its conduction-band bottom 0.07 eV above r²SCAN's, whose gap is 1.00 eV with the supercell's settings. Unless it is said below, a deep level stays put while those edges move, so its depth changes by that edge's shift.", "The level (+4/+3) is shallow: no deeper state of its electron was found by a search that began in PBEsol, and a hydrogen-like model with a calculated band mass of 0.29 free-electron masses binds it by roughly 0.025 eV. The level (+3/+2) is shallow: no deeper state of its electron was found by a search that began in PBEsol, and a hydrogen-like model with a calculated band mass of 0.29 free-electron masses binds it by roughly 0.014 eV. The level (+2/+1) is shallow: no supercell had that charge, and a hydrogen-like model with a calculated band mass of 0.29 free-electron masses binds it by under 0.01 eV. The level (+1/0) is shallow: no supercell had that charge, and a hydrogen-like model with a calculated band mass of 0.29 free-electron masses binds it by under 0.01 eV.", "At a charge of +4, it has 4 N at 2.01 to 2.05 Å and 2 Mg at 2.41 Å, and 2 Mg atoms have moved 0.7 Å away from it.", "From its element at 0 K, whatever else that would form, it costs 1.63 eV less.", "Where Zr has a partly filled d or f shell, its levels are less sure, since r²SCAN misplaces such a shell. No run was made at a charge of +1 and 0, so a deeper state there isn't ruled out. No run was made at a negative charge, since the search stops where PBEsol shows no level of the defect's own for more electrons, so such a state isn't ruled out.", "The size correction reaches 1.9 eV, so the energy at a charge of +4 is less sure. Only its likeliest places were calculated, so a lower one may have been missed. Only the nearest neighbours are listed, so longer bonds may be left out.", "The remaining notes are on the crystal's structure and ground state.", "At its size, the gap in r²SCAN is typically 20 to 40% too narrow, by our tests, and can be under half the real one."]}, "run_times": {"this_property": ["Our DFT code, r²SCAN single point (8 atoms, 5×5×5 k-mesh): 2 s on 4 vCPUs (AMD EPYC 9R45).", "Our DFT code, HSE06 single point (8 atoms, 147 k-points): 9.7 min on 16 vCPUs (Intel Xeon).", "Our DFT code, r²SCAN single point with band energies (8 atoms, 245 k-points, bands at 4 k-points): 4 s on 4 vCPUs (Intel Xeon 6975P-C).", "Our DFT code, r²SCAN DFPT Γ-point phonons, permittivity and Born charges with their ground state (8 atoms, 245 k-points, 980-point k-mesh for the density and further k-points of its own for the field's response): 32 s on 16 vCPUs (Intel Xeon).", "pydefect, finite-size charge corrections, 8 runs: 2 to 6 s each on 4 vCPUs (AMD EPYC), summing to 25 s.", "Its runs, timed or not, include those on the perfect crystal, and any on an element, but not those behind its hull of competing phases."]}}